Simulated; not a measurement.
{"formula": "Cs2K2HgBi2", "space_group": "R-3m", "property": "effective masses", "method": {"name": "r²SCAN+rVV10 without spin–orbit coupling or phonons, as the bare bands' conductivity masses, averaged over each edge's carriers at 300 K", "program": "The DFT code and BoltzTraP2 26.3.1", "known_error": "Without spin–orbit coupling, masses in compounds of Tl, Pb, Bi, Po or At can be far off, and in our tests on two lead chalcogenides were about four times the measured ones or more."}, "notes": ["A carrier's mass is the harmonic mean over directions.", "The distance to the next band is the least at one k-point, among the states within 0.1 eV of the edge.", "Spin–orbit coupling on its heavy atoms can change the masses markedly.", "Coordinates of k are in the reciprocal axes of the conventional cell.", "The remaining notes are on the crystal's structure and ground state.", "The ground state's two gaps alone don't show whether spin–orbit coupling has inverted the bands.", "Without spin–orbit coupling, the gap in r²SCAN+rVV10 of a compound of Pb, Bi or Po can be far wider than the real one, as it is in PbTe and Bi₂Te₃.", "With spin–orbit coupling a gap in r²SCAN+rVV10 is usually too narrow, unless the bands are inverted, so it needn't be nearer the real one than the gap without."], "caution": "Some of these results are doubtful; see the notes after them.", "values": {"electron_mass_mₑ": 0.24, "electron_masses_by_direction_mₑ": {"in the ab plane": 0.31, "along c": 0.17}, "electron_density_of_states_mass_mₑ": 0.24, "effective_density_of_conduction_states_at_300_K_per_cm3": 3e+18, "conduction_bottom_at": "Γ", "distance_to_the_next_conduction_band_eV": 1.16, "hole_mass_mₑ": 1.6, "hole_masses_by_direction_mₑ": {"in the ab plane": 1.5, "along c": 1.7}, "hole_density_of_states_mass_mₑ": 3.5, "effective_density_of_valence_states_at_300_K_per_cm3": 1.7e+20, "valence_top_at": "zone-boundary point k = (0, 0.5, 1)", "distance_to_the_next_valence_band_eV": 0.25}, "structure": {"cell": {"a": 6.349, "c": 29.935}, "sites": [["Cs", "6c", 0, 0, 0.3761], ["K", "6c", 0, 0, 0.2087], ["Hg", "3a", 0, 0, 0], ["Bi", "6c", 0, 0, 0.0919]], "relaxed_in": "r²SCAN+rVV10", "starting_structure": "a calculated one from the Open Quantum Materials Database"}, "ground_state": {"method": "r²SCAN+rVV10", "program": "dft", "energy_above_hull_meV_per_atom": 12, "magnetic_order": "none"}, "notes_on_the_results": {"notes": ["Spin–orbit coupling may invert these bands, which would make these masses false."]}, "run_times": {"this_property": ["r²SCAN+rVV10 single point with band energies (7 atoms, 108 k-points, bands at 28 k-points): 14 s on 4 vCPUs (Intel Xeon).", "r²SCAN+rVV10 single point with band energies, 5 runs (7 atoms, 108 k-points): from 7 s (bands at 180 k-points) to 19 s (bands at 320 k-points) on 16 vCPUs, summing to 59 s.", "BoltzTraP2, band interpolation and Boltzmann transport (7 atoms, 4 bands, 407 irreducible k-points): 11 s on 4 vCPUs (AMD EPYC).", "Together these used 17 vCPU-minutes."]}}